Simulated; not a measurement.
{"formula": "VFe4Ge", "space_group": "C2/m", "property": "magnetic ground state among collinear orders", "method": {"name": "r²SCAN", "program": "dft", "known_error": "On metals of V to Ni other than oxides and halides in our tests, it told rightly whether a magnet has a net moment or is an antiferromagnet in 82 of 96, made strong magnets' net moments 14% too large on average, and gave moments to 13 of 22 that have no magnetic order. Its competing phases and elements may have used any of our builds. Put on one zero, their energies agreed within 0.13 meV per atom in nine of ten, but about one magnetic run in fifty ended in another state."}, "notes": ["The moments are spins alone, and a site's is that within a sphere whose radius is about 0.4 of its atom's shortest bond.", "A label such as Fe1 counts that element's sites, in the structure's order.", "Moments that are too large can reverse the polarisation's sign, as they do in iron.", "r²SCAN puts the magnetic metals Cr, Fe and Co too low in energy beside many of their compounds, so one that has been made can seem unstable, most of all where that element is among its competing phases.", "In our tests r²SCAN made most magnetic metals' net moments too large, a few by over half. A weak moment can be several times too large, and even a large one may not be real."], "caution": "Some of these results are doubtful; see the notes after them.", "values": {"magnetic_order": "ferrimagnetic", "kind_of_order_is_decided_in_this_method": true, "net_moment_μB_per_formula_unit": 8.22, "magnetisation_T": 1.3, "site_moments_μB": {"V": -1.36, "Fe1": 2.6, "Fe2": 2.51, "Ge": -0.05}, "spin_polarisation_at_fermi_level_percent": -27, "list_of_orders": [{"order": "the ground state's order (spins opposed in none of the Fe2–Fe2 pairs at 2.47 Å, none of the Fe1–Fe2 pairs at 2.48 Å, none of the Fe1–Fe1 pairs at 2.49 Å, all of the Fe2–V pairs at 2.51 Å and none of the Fe1–Fe2 pairs at 2.86 Å)", "energy_meV_per_magnetic_atom": 0}, {"order": "spins opposed in none of the Fe2–Fe2 pairs at 2.47 Å, none of the Fe1–Fe2 pairs at 2.48 Å, none of the Fe1–Fe1 pairs at 2.49 Å and all of the Fe1–Fe2 pairs at 2.86 Å (no moment on V)", "energy_meV_per_magnetic_atom": 36}, {"order": "spins opposed in none of the Fe2–Fe2 pairs at 2.47 Å, none of the Fe1–Fe2 pairs at 2.48 Å, all of the Fe1–Fe1 pairs at 2.49 Å, all of the Fe2–V pairs at 2.51 Å and none of the Fe1–Fe2 pairs at 2.86 Å", "energy_meV_per_magnetic_atom": 113}, {"order": "spins opposed in all of the Fe2–Fe2 pairs at 2.47 Å, none of the Fe1–Fe2 pairs at 2.48 Å, none of the Fe1–Fe1 pairs at 2.49 Å and all of the Fe1–Fe2 pairs at 2.86 Å (no moment on V)", "energy_meV_per_magnetic_atom": 135}]}, "structure": {"cell": {"a": 8.854, "b": 3.046, "c": 5.758, "beta": 108.7}, "sites": [["V", "2a", 0, 0, 0], ["Fe", "4i", 0.327, 0, 0.6677], ["Fe", "4i", 0.3314, 0, 0.1599], ["Ge", "2c", 0, 0, 0.5]], "relaxed_in": "r²SCAN", "starting_structure": "a calculated one from the Alexandria database"}, "ground_state": {"method": "r²SCAN", "program": "dft", "energy_above_hull_meV_per_atom": 82}, "notes_on_the_results": {"notes": ["By their coarse meshes of k-points, the list's energies can be several meV off.", "The polarisation is averaged over about 0.1 eV, and is negative since it favours the minority spin.", "Spins are parallel out to 2.48 Å, and opposed in all of the Fe2–V pairs at 2.51 Å and in all of the Fe1–V pairs at 2.54 Å.", "This is the lowest state found from 31 collinear starts. The list's distances and energies, per V or Fe atom, are from rougher runs with fewer k-points, on the structure relaxed from parallel spins. Some spins of a parallel start turned over by themselves, so there is no relaxed parallel state to compare with. The list leaves out further states, from +174 up."]}}